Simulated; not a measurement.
{"series": "Hf0.5Zr0.5O2 with n Al on cation sites, n Y on cation sites and n anion vacancies, in a cell of 32 formula units, stress-free", "what_changes": "the number n", "about": "These values are gathered from the members' own records, and the series may have further members that aren't given here. A pair of members is compared in the methods that have both. The methods disagree on it if two put it in opposite orders, each by more than any stated margin, and it's otherwise too close to tell if one is within that margin. Signs are counted likewise. A percentage is null where the mean size is within the margin. Agreement between methods doesn't show that they're right.", "quantities": [{"quantity": "the monoclinic (P2₁/c) phase's energy over the polar phase's, in meV per formula unit", "methods_and_checks": ["DFT, from structures that the learned potential PET-MAD proposed. Each semilocal functional has its own relaxations, and any other method is a single point on those of r²SCAN+rVV10. The nearest checks against measurements follow, for r²SCAN+rVV10. The tetragonal phase's energy over the monoclinic's at 0 K, against the heats of that change in hot HfO2 and ZrO2: 28% too high on 2 values (mark 30%); the change is 98% off. This missed our marks. Whether the dopants with which one lab found a high remanent polarisation (Y, La, Sr, Ba, Nd, Sm and Er) favour polar over monoclinic HfO2, at 6.25%, more than those with a low one (Al, Ga, In, Mg, Co and Ni): 42 of 42 pairs go the right way. This met our marks. The order within either group wasn't tested. Which way HfO2's phases move with more Y, Sr, Ba, Mg or Ce, against experiment: 5 of 6 go the right way. This met our marks. The wrong one is Mg's."], "members": [{"member": "n = 0 (Hf16Zr16O64)", "r²SCAN+rVV10": -38.9, "r²SCAN": -55.7, "PBEsol": -56.4, "LDA": -44.2, "HSE06": -65.6}, {"member": "n = 1 (Hf15Zr15AlYO63)", "r²SCAN+rVV10": -36.2, "r²SCAN": -49.1, "PBEsol": -52.5, "LDA": -42.3, "HSE06": -58.0}, {"member": "n = 2 (Hf14Zr14Al2Y2O62)", "r²SCAN": -47.4, "PBEsol": -47.1, "LDA": -32.8, "HSE06": -61.2}]}, {"quantity": "the tetragonal (P4₂/nmc) phase's energy over the polar phase's, in meV per formula unit", "methods_and_checks": ["DFT, from structures that the learned potential PET-MAD proposed. Each semilocal functional has its own relaxations, and any other method is a single point on those of r²SCAN+rVV10. The nearest checks against measurements follow, for r²SCAN+rVV10. The tetragonal phase's energy over the monoclinic's at 0 K, against the heats of that change in hot HfO2 and ZrO2: 28% too high on 2 values (mark 30%); the change is 98% off. This missed our marks. Whether the dopants with which one lab found a high remanent polarisation (Y, La, Sr, Ba, Nd, Sm and Er) favour polar over monoclinic HfO2, at 6.25%, more than those with a low one (Al, Ga, In, Mg, Co and Ni): 42 of 42 pairs go the right way. This met our marks. The order within either group wasn't tested. Which way HfO2's phases move with more Y, Sr, Ba, Mg or Ce, against experiment: 5 of 6 go the right way. This met our marks. The wrong one is Mg's."], "members": [{"member": "n = 0 (Hf16Zr16O64)", "r²SCAN+rVV10": 53.9, "r²SCAN": 56.4, "PBEsol": 50.5, "LDA": 39.2, "HSE06": 54.2}, {"member": "n = 1 (Hf15Zr15AlYO63)", "r²SCAN+rVV10": 12.6, "r²SCAN": 16.6, "PBEsol": 12.5, "LDA": 0.7, "HSE06": 16.7}, {"member": "n = 2 (Hf14Zr14Al2Y2O62)", "note": "Its own record lists a doubt. The cell that is listed as tetragonal is so only on average. It has distorted with the cell's own period, and only 43% of the Hf and Zr that could have eight bonds keep them. An undistorted tetragonal phase would lie higher.", "r²SCAN": -52.5, "PBEsol": -50.1, "LDA": -57.5, "HSE06": -56.9}]}, {"quantity": "the polar phase's gap, in eV", "methods_and_checks": ["DFT, from structures that the learned potential PET-MAD proposed. Each semilocal functional has its own relaxations, and any other method is a single point on those of r²SCAN+rVV10. The gap counts a defect's level. The nearest checks against measurements follow. The HSE06 gap, against a film of Hf0.5Zr0.5O2: 6% too high on 1 value (mark 10%). This met our marks."], "members": [{"member": "n = 0 (Hf16Zr16O64)", "r²SCAN+rVV10": 4.58, "r²SCAN": 4.58, "PBEsol": 4.03, "LDA": 4.05, "HSE06": 5.72}, {"member": "n = 1 (Hf15Zr15AlYO63)", "r²SCAN+rVV10": 4.14, "r²SCAN": 4.22, "PBEsol": 3.7, "LDA": 3.66, "HSE06": 5.3}, {"member": "n = 2 (Hf14Zr14Al2Y2O62)", "r²SCAN+rVV10": 4.01, "r²SCAN": 4.05, "PBEsol": 3.53, "LDA": 3.5, "HSE06": 5.11}], "agreement": {"margin": 0.03, "all methods": {"on_each_member's_sign": {"agree": 3, "disagree": 0}, "on_each_pair's_order": {"agree": 3, "disagree": 0}}, "r²SCAN against r²SCAN+rVV10": {"on_each_member's_sign": {"agree": 3, "disagree": 0}, "on_each_pair's_order": {"agree": 3, "disagree": 0}, "mean_difference": 0.04, "mean_absolute_difference_as_percent_of_the_mean_size": 0.9, "mean_absolute_difference_in_changes_between_members_as_percent_of_their_mean_size": 14.0}, "PBEsol against r²SCAN+rVV10": {"on_each_member's_sign": {"agree": 3, "disagree": 0}, "on_each_pair's_order": {"agree": 3, "disagree": 0}, "mean_difference": -0.49, "mean_absolute_difference_as_percent_of_the_mean_size": 11.5, "mean_absolute_difference_in_changes_between_members_as_percent_of_their_mean_size": 19.3}, "LDA against r²SCAN+rVV10": {"on_each_member's_sign": {"agree": 3, "disagree": 0}, "on_each_pair's_order": {"agree": 3, "disagree": 0}, "mean_difference": -0.507, "mean_absolute_difference_as_percent_of_the_mean_size": 11.9, "mean_absolute_difference_in_changes_between_members_as_percent_of_their_mean_size": 8.8}, "HSE06 against r²SCAN+rVV10": {"on_each_member's_sign": {"agree": 3, "disagree": 0}, "on_each_pair's_order": {"agree": 3, "disagree": 0}, "mean_difference": 1.13, "mean_absolute_difference_as_percent_of_the_mean_size": 26.7, "mean_absolute_difference_in_changes_between_members_as_percent_of_their_mean_size": 10.5}}}, {"quantity": "the barrier to uniform reversal by the tetragonal structure, in meV per formula unit", "methods_and_checks": ["DFT, from structures that the learned potential PET-MAD proposed. Each semilocal functional has its own relaxations, and any other method is a single point on those of r²SCAN+rVV10. A barrier is its top over the starting state, so it leaves out the larger climb from any lower structure on the way. Barriers have no measured values. The nearest checks against measurements follow, for r²SCAN+rVV10. The steepest slope of a uniform reversal's energy against its polarisation, on the route where it's least, against the coercive fields along c of (111) HfO2 films with Ce, Y or Zr: 7.7 times as large on 5 values (mark 50%). This missed our marks. Films switch by nuclei and moving walls."], "members": [{"member": "n = 0 (Hf16Zr16O64)", "r²SCAN+rVV10": 62.2, "r²SCAN": 61.1, "PBEsol": 59.2, "LDA": 56.9, "HSE06": 59.4}, {"member": "n = 1 (Hf15Zr15AlYO63)", "r²SCAN+rVV10": 41.2, "r²SCAN": 39.4, "PBEsol": 39.7, "LDA": 35.8, "HSE06": 40.0}, {"member": "n = 2 (Hf14Zr14Al2Y2O62)", "note": "No value, as the reversed state relaxed to a structure nearer to the tetragonal phase."}], "agreement": {"margin": 2.0, "all methods": {"on_each_member's_sign": {"agree": 2, "disagree": 0}, "on_each_pair's_order": {"agree": 1, "disagree": 0}}, "r²SCAN against r²SCAN+rVV10": {"on_each_member's_sign": {"agree": 2, "disagree": 0}, "on_each_pair's_order": {"agree": 1, "disagree": 0}, "mean_difference": -1.45, "mean_absolute_difference_as_percent_of_the_mean_size": 2.8, "mean_absolute_difference_in_changes_between_members_as_percent_of_their_mean_size": 3.3}, "PBEsol against r²SCAN+rVV10": {"on_each_member's_sign": {"agree": 2, "disagree": 0}, "on_each_pair's_order": {"agree": 1, "disagree": 0}, "mean_difference": -2.25, "mean_absolute_difference_as_percent_of_the_mean_size": 4.4, "mean_absolute_difference_in_changes_between_members_as_percent_of_their_mean_size": 7.1}, "LDA against r²SCAN+rVV10": {"on_each_member's_sign": {"agree": 2, "disagree": 0}, "on_each_pair's_order": {"agree": 1, "disagree": 0}, "mean_difference": -5.35, "mean_absolute_difference_as_percent_of_the_mean_size": 10.3, "mean_absolute_difference_in_changes_between_members_as_percent_of_their_mean_size": 0.5}, "HSE06 against r²SCAN+rVV10": {"on_each_member's_sign": {"agree": 2, "disagree": 0}, "on_each_pair's_order": {"agree": 1, "disagree": 0}, "mean_difference": -2.0, "mean_absolute_difference_as_percent_of_the_mean_size": 3.9, "mean_absolute_difference_in_changes_between_members_as_percent_of_their_mean_size": 7.6}}}, {"quantity": "the barrier to uniform reversal across the cation planes, in meV per formula unit", "methods_and_checks": ["DFT, from structures that the learned potential PET-MAD proposed. Each semilocal functional has its own relaxations, and any other method is a single point on those of r²SCAN+rVV10. A barrier is its top over the starting state, so it leaves out the larger climb from any lower structure on the way. Barriers have no measured values. The nearest checks against measurements follow, for r²SCAN+rVV10. The steepest slope of a uniform reversal's energy against its polarisation, on the route where it's least, against the coercive fields along c of (111) HfO2 films with Ce, Y or Zr: 7.7 times as large on 5 values (mark 50%). This missed our marks. Films switch by nuclei and moving walls."], "members": [{"member": "n = 0 (Hf16Zr16O64)", "r²SCAN+rVV10": 148.2, "r²SCAN": 161.8, "PBEsol": 152.4, "LDA": 148.3, "HSE06": 181.5}, {"member": "n = 1 (Hf15Zr15AlYO63)", "r²SCAN+rVV10": 134.4, "r²SCAN": 147.4, "PBEsol": 135.8, "LDA": 131.2, "HSE06": 164.3}, {"member": "n = 2 (Hf14Zr14Al2Y2O62)", "r²SCAN+rVV10": 147.4, "r²SCAN": 159.9, "PBEsol": 145.5, "LDA": 139.9, "HSE06": 176.1}], "agreement": {"margin": 2.0, "all methods": {"on_each_member's_sign": {"agree": 3, "disagree": 0}, "on_each_pair's_order": {"agree": 2, "disagree": 0, "too_close_to_tell": 1}}, "r²SCAN against r²SCAN+rVV10": {"on_each_member's_sign": {"agree": 3, "disagree": 0}, "on_each_pair's_order": {"agree": 2, "disagree": 0, "too_close_to_tell": 1}, "mean_difference": 13.0, "mean_absolute_difference_as_percent_of_the_mean_size": 9.1, "mean_absolute_difference_in_changes_between_members_as_percent_of_their_mean_size": 8.0}, "PBEsol against r²SCAN+rVV10": {"on_each_member's_sign": {"agree": 3, "disagree": 0}, "on_each_pair's_order": {"agree": 2, "disagree": 0, "too_close_to_tell": 1}, "mean_difference": 1.23, "mean_absolute_difference_as_percent_of_the_mean_size": 1.7, "mean_absolute_difference_in_changes_between_members_as_percent_of_their_mean_size": 44.2}, "LDA against r²SCAN+rVV10": {"on_each_member's_sign": {"agree": 3, "disagree": 0}, "on_each_pair's_order": {"agree": 2, "disagree": 0, "too_close_to_tell": 1}, "mean_difference": -3.53, "mean_absolute_difference_as_percent_of_the_mean_size": 2.5, "mean_absolute_difference_in_changes_between_members_as_percent_of_their_mean_size": 55.1}, "HSE06 against r²SCAN+rVV10": {"on_each_member's_sign": {"agree": 3, "disagree": 0}, "on_each_pair's_order": {"agree": 2, "disagree": 0, "too_close_to_tell": 1}, "mean_difference": 30.6, "mean_absolute_difference_as_percent_of_the_mean_size": 21.4, "mean_absolute_difference_in_changes_between_members_as_percent_of_their_mean_size": 33.3}}}, {"quantity": "the barrier on the lowest free path found, in meV per formula unit", "methods_and_checks": ["DFT, from structures that the learned potential PET-MAD proposed. Each semilocal functional has its own relaxations, and any other method is a single point on those of r²SCAN+rVV10. A barrier is its top over the starting state, so it leaves out the larger climb from any lower structure on the way. On a free path the rows of atoms needn't reverse in step, so its barrier depends on the cell's size. The main method is r²SCAN+rVV10. The other methods have only the saddle that is highest in the main one. Barriers have no measured values. The nearest checks against measurements follow, for r²SCAN+rVV10. The steepest slope of a uniform reversal's energy against its polarisation, on the route where it's least, against the coercive fields along c of (111) HfO2 films with Ce, Y or Zr: 7.7 times as large on 5 values (mark 50%). This missed our marks. Films switch by nuclei and moving walls."], "members": [{"member": "n = 0 (Hf16Zr16O64)", "r²SCAN+rVV10": 56.8, "r²SCAN": 61.4, "PBEsol": 56.3, "LDA": 55.9}, {"member": "n = 1 (Hf15Zr15AlYO63)", "r²SCAN+rVV10": 25.8, "r²SCAN": 29.0, "PBEsol": 24.3, "LDA": 13.4, "HSE06": 28.1}, {"member": "n = 2 (Hf14Zr14Al2Y2O62)", "note": "Not every route had a reversed state to search towards.", "r²SCAN+rVV10": 50.0, "r²SCAN": 53.9, "PBEsol": 48.5, "LDA": 45.5, "HSE06": 58.6}]}, {"quantity": "the polarisation that reverses by the tetragonal structure, in μC/cm²", "methods_and_checks": ["DFT, from structures that the learned potential PET-MAD proposed. Each semilocal functional has its own relaxations, and any other method is a single point on those of r²SCAN+rVV10. The nearest checks against measurements follow, for r²SCAN+rVV10. The polarisation by the tetragonal route, against spontaneous ones inferred from Y-doped HfO2 films: 12% off on 3 values (mark 20%). This met our marks. That polarisation, against √3 times the remanent one of (111) HfO2 films with Ce, Y or Zr: 2.1 times as large on 5 values (mark 20%); the changes are 46% off; 2 of 2 go the right way. This missed our marks. A remanent value counts only the part of a film that is polar and switches."], "members": [{"member": "n = 0 (Hf16Zr16O64)", "r²SCAN+rVV10": 53.8, "r²SCAN": 52.0, "PBEsol": 54.5, "LDA": 56.7}, {"member": "n = 1 (Hf15Zr15AlYO63)", "r²SCAN+rVV10": 47.3, "r²SCAN": 45.1, "PBEsol": 48.1, "LDA": 50.3}, {"member": "n = 2 (Hf14Zr14Al2Y2O62)", "note": "No value, as the reversed state relaxed to a structure nearer to the tetragonal phase."}], "agreement": {"margin": 0.3, "all methods": {"on_each_member's_sign": {"agree": 2, "disagree": 0}, "on_each_pair's_order": {"agree": 1, "disagree": 0}}, "r²SCAN against r²SCAN+rVV10": {"on_each_member's_sign": {"agree": 2, "disagree": 0}, "on_each_pair's_order": {"agree": 1, "disagree": 0}, "mean_difference": -2.0, "mean_absolute_difference_as_percent_of_the_mean_size": 4.0, "mean_absolute_difference_in_changes_between_members_as_percent_of_their_mean_size": 6.2}, "PBEsol against r²SCAN+rVV10": {"on_each_member's_sign": {"agree": 2, "disagree": 0}, "on_each_pair's_order": {"agree": 1, "disagree": 0}, "mean_difference": 0.75, "mean_absolute_difference_as_percent_of_the_mean_size": 1.5, "mean_absolute_difference_in_changes_between_members_as_percent_of_their_mean_size": 1.5}, "LDA against r²SCAN+rVV10": {"on_each_member's_sign": {"agree": 2, "disagree": 0}, "on_each_pair's_order": {"agree": 1, "disagree": 0}, "mean_difference": 2.95, "mean_absolute_difference_as_percent_of_the_mean_size": 5.8, "mean_absolute_difference_in_changes_between_members_as_percent_of_their_mean_size": 1.5}}}, {"quantity": "the polarisation that reverses across the cation planes, in μC/cm²", "methods_and_checks": ["DFT, from structures that the learned potential PET-MAD proposed. Each semilocal functional has its own relaxations, and any other method is a single point on those of r²SCAN+rVV10. The nearest checks against measurements follow, for r²SCAN+rVV10. The polarisation by the tetragonal route, against spontaneous ones inferred from Y-doped HfO2 films: 12% off on 3 values (mark 20%). This met our marks. That polarisation, against √3 times the remanent one of (111) HfO2 films with Ce, Y or Zr: 2.1 times as large on 5 values (mark 20%); the changes are 46% off; 2 of 2 go the right way. This missed our marks. A remanent value counts only the part of a film that is polar and switches."], "members": [{"member": "n = 0 (Hf16Zr16O64)", "r²SCAN+rVV10": 67.3, "r²SCAN": 68.5, "PBEsol": 67.0, "LDA": 66.7}, {"member": "n = 1 (Hf15Zr15AlYO63)", "r²SCAN+rVV10": 70.3, "r²SCAN": 71.7, "PBEsol": 69.8, "LDA": 69.4}, {"member": "n = 2 (Hf14Zr14Al2Y2O62)", "r²SCAN+rVV10": 77.6, "r²SCAN": 78.6, "PBEsol": 76.4, "LDA": 76.4}], "agreement": {"margin": 0.3, "all methods": {"on_each_member's_sign": {"agree": 3, "disagree": 0}, "on_each_pair's_order": {"agree": 3, "disagree": 0}}, "r²SCAN against r²SCAN+rVV10": {"on_each_member's_sign": {"agree": 3, "disagree": 0}, "on_each_pair's_order": {"agree": 3, "disagree": 0}, "mean_difference": 1.2, "mean_absolute_difference_as_percent_of_the_mean_size": 1.7, "mean_absolute_difference_in_changes_between_members_as_percent_of_their_mean_size": 3.9}, "PBEsol against r²SCAN+rVV10": {"on_each_member's_sign": {"agree": 3, "disagree": 0}, "on_each_pair's_order": {"agree": 3, "disagree": 0}, "mean_difference": -0.667, "mean_absolute_difference_as_percent_of_the_mean_size": 0.9, "mean_absolute_difference_in_changes_between_members_as_percent_of_their_mean_size": 8.7}, "LDA against r²SCAN+rVV10": {"on_each_member's_sign": {"agree": 3, "disagree": 0}, "on_each_pair's_order": {"agree": 3, "disagree": 0}, "mean_difference": -0.9, "mean_absolute_difference_as_percent_of_the_mean_size": 1.3, "mean_absolute_difference_in_changes_between_members_as_percent_of_their_mean_size": 5.8}}}]}